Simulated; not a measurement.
{"formula": "BiPtF7", "space_group": "P2_1/c", "property": "relaxed structure and formation energy", "method": {"name": "r²SCAN", "program": "dft", "known_error": "On oxides and halides in our tests, it missed measured formation enthalpies by 0.07 eV per atom and volumes by 1% on average. Its competing phases and elements may have used any of our builds. Put on one zero, their energies agreed within 0.13 meV per atom in nine of ten, but about one magnetic run in fifty ended in another state."}, "notes": ["A learned potential took the relaxation's first steps, and DFT finished it. No distortion of lower symmetry was looked for, except any that an order of spins or orbitals brings, so the crystal may be unstable against one.", "The values with spin–orbit coupling rest on a further run, with no atom moved. All the others leave it out. In our tests on four compounds of Pb, formation energies lay 0.12 eV per atom below measured enthalpies on average without the coupling, and 0.03 below with it.", "The hull is built from a list of measured and predicted phases of these elements, in the same method. Most of those were relaxed by a learned potential and then loosely by DFT, which in a few left the potential's cell as it was.", "In our tests the cohesive energies of 22 transition metals missed by 0.4 eV per atom on average, and a compound carries its elements' errors in proportion.", "Without spin–orbit coupling, which lowers free atoms of Tl, Pb, Bi and Po, the cohesive energy is too high.", "A label such as F1 counts that element's sites, in the structure's order.", "The formation energy is relative to rhombohedral Bi, fcc Pt and F₂ molecules.", "Our list of phases has no other structure of this formula, so none was compared.", "Without spin–orbit coupling, the gap in r²SCAN of a compound of Pb, Bi or Po can be far wider than the real one, as it is in PbTe and Bi₂Te₃.", "With spin–orbit coupling a gap in r²SCAN is usually too narrow, so it needn't be nearer the real one than the gap without."], "caution": "Some of these results are doubtful; see the notes after them.", "structure": {"cell": {"a": 9.082, "b": 5.483, "c": 12.167, "beta": 118.34}, "sites": [["Bi", "4e", 0.1864, 0.2359, 0.262], ["Pt", "4e", 0.269, 0.7417, 0.0395], ["F", "4e", 0.0247, 0.7482, 0.9482], ["F", "4e", 0.0312, 0.6039, 0.7293], ["F", "4e", 0.2542, 0.5689, 0.1733], ["F", "4e", 0.2755, 0.0415, 0.1258], ["F", "4e", 0.2686, 0.0664, 0.4591], ["F", "4e", 0.2902, 0.5791, 0.4099], ["F", "4e", 0.4899, 0.2241, 0.3661]], "relaxed_in": "r²SCAN", "before_relaxation": {"source": "a guess, made by putting other elements into another crystal's structure, and relaxing or resizing it with learned potentials", "space_group": "P2_1/c", "cell": {"a": 9.087, "b": 5.496, "c": 12.171, "beta": 118.43}, "sites": [["Bi", "4e", 0.1869, 0.237, 0.2621], ["Pt", "4e", 0.2696, 0.741, 0.0394], ["F", "4e", 0.025, 0.7378, 0.9476], ["F", "4e", 0.0306, 0.6027, 0.7282], ["F", "4e", 0.2582, 0.5719, 0.1754], ["F", "4e", 0.2707, 0.0422, 0.1227], ["F", "4e", 0.2743, 0.0675, 0.4615], ["F", "4e", 0.2885, 0.5831, 0.408], ["F", "4e", 0.4891, 0.2338, 0.365]]}}, "values": {"formation_energy_eV_per_atom": -2.026, "energy_above_hull_meV_per_atom": 0, "cohesive_energy_eV_per_atom": 3.59, "band_gap_eV": 2.64, "gap_is_direct": false, "least_direct_gap_eV": 2.68, "density_g_per_cm3": 6.69, "volume_Å3_per_atom": 14.81, "magnetic_order": "none", "formation_energy_with_spin_orbit_eV_per_atom": -1.974, "band_gap_with_spin_orbit_eV": 2.24, "least_direct_gap_with_spin_orbit_eV": 2.29, "dimensions_of_bonding": 3, "is_polar": false, "nearest_neighbours_Å": {"Pt–F": 1.93, "Bi–F": 2.21}, "neighbours": {"Bi": "8 F at 2.21 to 2.46 Å", "Pt": "6 F (1 at 1.93, 3 at 1.94 and 2 at 1.95 Å) [PtF₆ octahedron]", "F1, F3, F4, F5, F6 and F7": "1 Pt at 1.93 to 1.95 Å and 1 Bi at 2.34 to 2.46 Å (Pt–F–Bi 137 to 174°)", "F2": "2 Bi at 2.21 and 2.26 Å (145° apart)"}, "lowest_mixture_of_other_formulas": [{"formula": "PtF4", "space_group": "Fdd2", "share_of_atoms": 0.556, "formation_energy_eV_per_atom": -1.44, "structure_is_from": "the Materials Project"}, {"formula": "BiF3", "space_group": "Pnma", "share_of_atoms": 0.444, "formation_energy_eV_per_atom": -2.612, "structure_is_from": "the Materials Project"}], "energy_above_that_mixture_meV_per_atom": -65}, "notes_on_the_results": {"notes": ["Through its 8 F, Bi shares corners with 2 Bi and 6 Pt. Through its 6 F, Pt shares corners with 6 Bi.", "The relaxed crystal is itself among the listed phases, one built by analogy with a form of YPtF₇.", "No moments survive from a start with parallel spins.", "The band gap is indirect, from the zone-boundary point k = (0.5, 0.5, −0.5) to Γ. The least direct gap lies at Γ. Here k is in the reciprocal axes of the conventional cell.", "Its band edges weren't searched for again with spin–orbit coupling, so its gap with that may be too wide."]}, "run_times": {"relaxation_and_ground_state": ["The learned potential PET-MAD, first guess at the structure, which DFT may not use (36 atoms): 26 s on 4 vCPUs (AMD EPYC).", "r²SCAN single point, 2 runs (36 atoms): 18 s (24 k-points, spin-polarised) and 18 s (72 k-points) on 16 vCPUs (AMD EPYC).", "r²SCAN single point (36 atoms, 12 k-points): 16 s on 4 vCPUs (AMD EPYC).", "r²SCAN relaxation (36 atoms, 24 k-points, 7 steps): 20 s on 16 vCPUs (AMD EPYC).", "r²SCAN single point with band energies, 3 runs (36 atoms, 24 k-points): from 11 s (bands at 15 k-points) to 28 s (bands at 56 k-points) on 16 vCPUs (AMD EPYC), summing to 55 s.", "r²SCAN+SOC single point with band energies (36 atoms, 12 k-points, bands at 14 k-points): 32 s on 16 vCPUs (AMD EPYC).", "Together these used 41 vCPU-minutes."]}}